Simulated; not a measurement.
{"formula": "CrSb2F12", "space_group": "P-1", "property": "band gap", "method": {"name": "HSE06, without phonons or spin–orbit coupling, but for the values that name the coupling", "program": "dft", "known_error": "In our tests on 44 magnetic insulators of 3d metals, HSE06 missed the measured gap, mostly an edge of absorption, by 0.7 eV on average, and was usually too wide."}, "notes": ["Excitations within a partly filled d shell can absorb light far below this gap.", "That is with the moments along c, and is only an estimate, since a magnet's band edges may be other states in the two methods.", "Coordinates of k are in the reciprocal axes of the conventional cell.", "The remaining notes are on the crystal's structure and ground state.", "r²SCAN+U+rVV10 can choose the wrong magnetic order, or give one to a crystal that really has none."], "caution": "The crystal's structure or ground state is in some doubt; see the notes after the results.", "structure": {"cell": {"a": 4.992, "b": 5.357, "c": 8.465, "alpha": 74.78, "beta": 89.08, "gamma": 65.21}, "sites": [["Cr", "1a", 0, 0, 0], ["Sb", "2i", 0.255, 0.5174, 0.7315], ["F", "2i", -0.0098, 0.7421, 0.8685], ["F", "2i", 0.0276, 0.2621, 0.4481], ["F", "2i", 0.0434, 0.2761, 0.7963], ["F", "2i", 0.4443, 0.7568, 0.7119], ["F", "2i", 0.5005, 0.7219, 0.0647], ["F", "2i", 0.4794, 0.7344, 0.3735]], "relaxed_in": "r²SCAN+U+rVV10 (U = 1 eV on Cr)", "starting_structure": "a guess, made by putting other elements into another crystal's structure, and relaxing or resizing it with learned potentials"}, "values": {"band_gap_eV": 2.67, "gap_type": "direct", "valence_top_at": "Γ", "conduction_bottom_at": "Γ", "least_direct_gap_eV": 2.67, "band_gap_with_spin_orbit_eV": 2.67, "sizes_of_the_largest_moments_within_atomic_spheres_μB": {"Cr": 3.18}}, "ground_state": {"method": "r²SCAN+U+rVV10", "program": "dft", "energy_above_hull_meV_per_atom": 80, "band_gap_eV": 1.29, "band_gap_with_spin_orbit_eV": 1.29, "magnetic_order": "ferromagnetic", "kind_of_order_is_decided_in_this_method": false}, "notes_on_the_results": {"notes": ["Both edges belong to the majority spin.", "The valence bands are as high at a point near k = (0.11, 0.21, 0.45), to within 0.01 eV.", "Spin–orbit coupling doesn't change the gap in r²SCAN+U+rVV10 on this structure, and so is taken not to change HSE06's.", "The remaining notes are on the crystal's structure and ground state.", "The magnetic order is undecided, since the lowest states are too close to rank with confidence.", "The gap depends on the order: in r²SCAN+U+rVV10 and on the same k-points, another state, with opposed spins and no net moment, has a gap that is 0.09 eV wider."]}, "run_times": {"this_property": ["HSE06 single point with band energies (15 atoms, 40 k-points, bands at 6 k-points, spin-polarised): 40 s on 16 vCPUs (AMD EPYC)."]}}